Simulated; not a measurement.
{"formula": "Na2TeBr6", "space_group": "R-3", "property": "refractive index and optical absorption", "method": {"name": "r²SCAN with spin–orbit coupling, by independent particles, with the shift that would give HSE06's gap without the coupling, and without excitons, local fields or phonons", "program": "dft", "known_error": "In our tests it missed 15 measured gaps of compounds of Tl, Pb or Bi by 0.4 eV on average, mostly too low, and eight refractive indices were 4% too high."}, "notes": ["Each transition is smeared by 0.1 eV, which limits how well an onset is placed.", "Local fields would lower the index and the absorption most for light polarised perpendicular to its layers. In our tests on four layered semiconductors, that index less the one within the layers was 0.2 to 0.6 too high, so a large birefringence may be half the real one, and a small one many times too small or of the wrong sign.", "The onsets share the error of HSE06's gap. In our tests on 150 semiconductors to which it gave 1 to 4 eV, HSE06 missed the measured gap by 0.3 eV on average, and was up to about 1 eV too narrow in ionic ones.", "The remaining notes are on the crystal's structure and ground state.", "The gap of a halide in r²SCAN+rVV10 is typically 25 to 35% too narrow, by our tests.", "With spin–orbit coupling a gap in r²SCAN+rVV10 is usually too narrow, so it needn't be nearer the real one than the gap without."], "values": {"refractive_index_at_long_wavelengths": 2.22, "electronic_permittivity": 4.93, "refractive_index_at_589_nm": 2.44, "refractive_index_at_589_nm_by_polarisation": {"across c": 2.44, "along c": 2.45}, "birefringence_at_long_wavelengths": 0.006, "birefringence_at_589_nm": 0.015, "abbe_number": 5.7, "onset_of_direct_absorption_at_1_per_μm_eV": 3.07, "onset_above_band_gap_eV": 0.13, "onset_of_direct_absorption_at_10_per_μm_eV": 3.07, "direct_absorption_at_589_nm_per_μm": 0, "efficiency_of_an_ideal_solar_cell_0.5_μm_thick_by_direct_absorption_percent": 3.6}, "structure": {"cell": {"a": 7.161, "c": 18.58}, "sites": [["Na", "6c", 0, 0, 0.3254], ["Te", "3a", 0, 0, 0], ["Br", "18f", 0.0164, 0.3187, 0.0851]], "relaxed_in": "r²SCAN+rVV10", "starting_structure": "a calculated one, made by putting other elements into a structure from the Materials Project or the Crystallography Open Database and relaxing it with the learned potential PET-OMat"}, "ground_state": {"method": "r²SCAN+rVV10", "program": "dft", "energy_above_hull_meV_per_atom": 0, "magnetic_order": "none"}, "notes_on_the_results": {"notes": ["Every transition is moved up by 0.46 eV, which without the coupling would make the least direct gap 3.37 eV, as in HSE06. The coupling narrows r²SCAN's least direct gap by 0.30 eV, to 2.61 eV, which the shift makes 3.07 eV. It narrows r²SCAN's band gap by 0.29 eV, and the same change turns the 3.22 eV in HSE06 into 2.94 eV.", "Up to 10 eV, the mean ε₂, smoothed by 0.1 eV, has peaks of 6.9 at 3.2 eV, 9.3 at 3.7 eV and 7.4 at 5.0 eV.", "Sunlight (AM1.5G) offers 2.2 mA/cm² above the band gap of 2.94 eV, of which a film 500 nm thick on a mirror, with no reflection at its front, absorbs 1.5 by direct transitions. With only the radiative loss of a perfect absorber with that gap, a film's efficiency would be 3.6%.", "Without the coupling, by the same functional and shift, absorption would reach 1 per μm at 3.37 eV, which is 0.15 eV above its band gap of 3.22 eV; the index at 589 nm would be 2.41; the Abbe number would be 7.0; a film's efficiency would be 1.8%."]}, "run_times": {"this_property": ["r²SCAN single point, 2 runs (9 atoms): 6 s (50 k-points) and 11 s (162 k-points) on 4 vCPUs (Intel Xeon).", "r²SCAN single point with band energies, 2 runs (9 atoms, 50 k-points): 10 s (bands at 30 k-points) and 11 s (bands at 42 k-points) on 4 vCPUs (Intel Xeon).", "HSE06 single point with band energies (9 atoms, 50 k-points, bands at 5 k-points): 17 s on 16 vCPUs (AMD EPYC).", "r²SCAN+SOC single point with band energies (9 atoms, 50 k-points, with a search for the band edges over many further k-points): 7 s on 16 vCPUs (Intel Xeon).", "r²SCAN+SOC single point with independent-particle optics (9 atoms, 98 k-points, 2,646-point k-mesh for the optics, 174 bands): 8.8 min on 16 vCPUs (Intel Xeon).", "r²SCAN single point with independent-particle optics (9 atoms, 98 k-points, 2,646-point k-mesh for the optics, 87 bands): 40 s on 16 vCPUs (AMD EPYC).", "r²SCAN single point with independent-particle optics (9 atoms, 4×4×4 k-mesh, 87 bands, k·p interpolation between the k-points): 29 s on 4 vCPUs (Intel Xeon).", "Together these used 2.7 vCPU-hours."]}}